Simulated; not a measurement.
{"formula": "SrAu2Al5", "space_group": "Immm", "property": "relaxed structure and formation energy", "method": {"name": "r²SCAN", "program": "our DFT code", "known_error": "On alloys and other crystals with few anions or none in our tests, it missed measured formation enthalpies by 0.05 eV per atom and volumes by 1.5% on average. Its competing phases and elements may have used one too. Put on one zero, their energies agreed within 0.13 meV per atom in nine of ten, but about one magnetic run in fifty ended in another state."}, "notes": ["A learned potential took the relaxation's first steps, and DFT finished it. No distortion of lower symmetry was looked for, except any that an order of spins or orbitals brings, so the crystal may be unstable against one.", "The values with spin–orbit coupling rest on a further run, with no atom moved. All the others leave it out. In our tests on six compounds, our DFT code and VASP differed by 0.01 eV per atom on average in the coupling's effect on the formation energy.", "The hull is built from a list of measured and predicted phases of these elements, in the same method. Most of those were relaxed by a learned potential and then loosely by DFT, which in a few left the potential's cell as it was.", "In our tests the cohesive energies of 22 transition metals missed by 0.4 eV per atom on average, and a compound carries its elements' errors in proportion.", "The states at the Fermi level are averaged over about 0.1 eV.", "A label such as Al1 counts that element's sites, in the structure's order.", "The formation energy is relative to fcc Sr (ferromagnetic in r²SCAN, unlike the real metal; the moments lower it by about 8 meV per atom), fcc Au and fcc Al.", "Our list of phases has no other structure of this formula, so none was compared."], "structure": {"cell": {"a": 4.172, "b": 7.441, "c": 10.063}, "sites": [["Sr", "2a", 0, 0, 0], ["Au", "4j", 0.5, 0, 0.2532], ["Al", "2d", 0.5, 0, 0.5], ["Al", "8l", 0, 0.1864, 0.3544]], "relaxed_in": "r²SCAN", "before_relaxation": {"source": "a calculated one from the Open Quantum Materials Database", "space_group": "Immm", "cell": {"a": 4.184, "b": 7.513, "c": 10.131}, "sites": [["Sr", "2a", 0, 0, 0], ["Au", "4j", 0.5, 0, 0.2507], ["Al", "2d", 0.5, 0, 0.5], ["Al", "8l", 0, 0.1867, 0.3556]]}}, "values": {"formation_energy_eV_per_atom": -0.504, "energy_above_hull_meV_per_atom": 14, "cohesive_energy_eV_per_atom": 3.83, "band_gap_eV": 0.0, "states_at_fermi_level_per_eV_per_atom": 0.26, "unenhanced_sommerfeld_coefficient_mJ_per_K2_per_mol_of_atoms": 0.61, "density_g_per_cm3": 6.55, "volume_Å3_per_atom": 19.52, "magnetic_order": "none", "formation_energy_with_spin_orbit_eV_per_atom": -0.53, "band_gap_with_spin_orbit_eV": 0.0, "states_at_fermi_level_with_spin_orbit_per_eV_per_atom": 0.26, "dimensions_of_bonding": 3, "is_polar": false, "nearest_neighbours_Å": {"Au–Al": 2.48, "Sr–Au": 3.29}, "neighbours": {"Sr": "4 Au at 3.29 Å and 14 Al (8 at 3.46, 2 at 3.72 and 4 at 3.83 Å)", "Au": "7 Al (1 at 2.48, 2 at 2.57 and 4 at 2.70 Å) and 2 Sr at 3.29 Å", "Al1": "2 Au at 2.48 Å (180° apart), 8 Al at 2.90 Å and 2 Sr at 3.72 Å", "Al2": "3 Au (1 at 2.57 and 2 at 2.70 Å), 6 Al at 2.77 to 3.11 Å and 3 Sr (2 at 3.46 and 1 at 3.83 Å)"}, "lowest_mixture_of_other_formulas": [{"formula": "SrAuAl3", "space_group": "I4mm", "share_of_atoms": 0.625, "formation_energy_eV_per_atom": -0.539, "structure_is_by_analogy": true}, {"formula": "AuAl2", "space_group": "Fm-3m", "share_of_atoms": 0.375, "formation_energy_eV_per_atom": -0.483, "structure_is_from": "the Materials Project"}], "energy_above_that_mixture_meV_per_atom": 14}, "notes_on_the_results": {"notes": ["The relaxed crystal is itself among the listed phases, one from OQMD.", "No moments survive from a start with parallel spins."]}, "run_times": {"relaxation_and_ground_state": ["The learned potential PET-MAD, first guess at the structure, which DFT may not use (8 atoms): 15 s on 4 vCPUs (Intel Xeon).", "Our DFT code, r²SCAN single point, 4 runs (8 atoms): from 9 s (288 k-points, light settings) to 23 s (576 k-points) on 4 vCPUs (AMD EPYC), summing to 63 s.", "Our DFT code, r²SCAN relaxation (8 atoms, 288 k-points, 5 steps): 10 s on 16 vCPUs (AMD EPYC).", "Our DFT code, r²SCAN single point with band energies (8 atoms, 288 k-points, bands at 244 k-points): 15 s on 16 vCPUs (AMD EPYC).", "Our DFT code, r²SCAN single point with density of states (8 atoms, 135 k-points, 1,080-point k-mesh for the density of states): 6 s on 16 vCPUs (AMD EPYC).", "Our DFT code, r²SCAN+SOC single point with density of states (8 atoms, 135 k-points, 1,080-point k-mesh for the density of states): 20 s on 16 vCPUs (AMD EPYC).", "Together these used 19 vCPU-minutes."]}}